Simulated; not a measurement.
{"formula": "WPdPt14", "space_group": "P4/mmm", "property": "orbital make-up of the electronic states", "method": {"name": "r²SCAN, with Löwdin's projections of the states", "program": "our DFT code", "known_error": "In our tests on 61 crystals, our DFT code and VASP agreed within 0.05 eV on a centre and 1 point on a share nine times in ten, but another choice of orbitals often changes a share by 10 to 60% of itself, and typically moves a centre by 0.1 eV, or by 0.3 for an early metal's d and 0.7 for a metal's p."}, "notes": ["Our DFT code projects the states on free atoms' orbitals, made orthogonal by Löwdin's method, and our own script averages over energy, so counts and shares are approximate.", "A shell's centre is the mean energy of the middle 80% of its filled states, over all its element's atoms, and its marks are the means around their 10% and 90% points. Its count includes its share of the bonds, so a formally empty shell has one too.", "Energies are from the Fermi level, and states are counted down to −12 eV, or −17 for W 5d. A shell may have gaps between its marks, so its centre is a mean and needn't be a level. Weight in a distant band can pull a mark far out, and the centre too.", "Densities of states are of both spins, and are converged to about 5%, except beside narrow peaks and in dips. Those at the Fermi level are averaged over about 0.1 eV, so beside a steep edge they take in its tail.", "The rest of the states lies in shells that aren't named, such as most elements' outer s, or in no orbital, as between the atoms. Most metals' empty p shells aren't projected on, so their neighbours' counts and shares take in part of that weight.", "These states are calculated without spin–orbit coupling, which would split Pt 5d and W 5d."], "structure": {"cell": {"a": 5.578, "c": 7.842}, "sites": [["W", "1a", 0, 0, 0], ["Pd", "1c", 0.5, 0.5, 0], ["Pt", "1b", 0, 0, 0.5], ["Pt", "1d", 0.5, 0.5, 0.5], ["Pt", "2e", 0, 0.5, 0.5], ["Pt", "2f", 0, 0.5, 0], ["Pt", "8r", 0.2468, 0.2468, 0.2437]], "relaxed_in": "r²SCAN", "starting_structure": "a calculated one from the Alexandria database"}, "values": {"filled_shells": {"W 5d": {"electrons_per_atom": 4.7, "centre_eV": -3.96, "lower_mark_eV": -6.7, "upper_mark_eV": -0.9}, "Pd 4d": {"electrons_per_atom": 9.2, "centre_eV": -2.88, "lower_mark_eV": -5.7, "upper_mark_eV": -0.6}, "Pt 5d": {"electrons_per_atom": 8.9, "centre_eV": -3.49, "lower_mark_eV": -6.2, "upper_mark_eV": -0.7}}, "states_at_the_fermi_level_per_eV_per_atom": 1.25, "mean_states_per_eV_per_atom_in_ranges_from_the_fermi_level": {"−1.5 to 0 eV": 1.21, "−0.3 to 0 eV": 1.48, "0 to 0.3 eV": 0.93, "0 to 1.5 eV": 0.63}, "shares_at_the_fermi_level_percent": {"Pt 5d": 84, "Pd 4d": 6, "W 5d": 4, "the rest": 6}, "states_at_the_fermi_level_per_eV_per_atom_of_its_element": {"W 5d": 0.87, "Pd 4d": 1.24, "Pt 5d": 1.2}}, "ground_state": {"method": "r²SCAN", "program": "our DFT code", "energy_above_hull_meV_per_atom": 20, "magnetic_order": "none"}, "notes_on_the_results": {"notes": ["Within 1.5 eV of the Fermi level the density of states, per eV and atom and averaged over about 0.1 eV, is highest (1.50) at −0.15 eV. Within 1.5 eV of the Fermi level it is lowest (0.35) at +0.75 eV."]}, "run_times": {"this_property": ["Our DFT code, r²SCAN single point with density of states (16 atoms, 245 k-points, 1,296-point k-mesh for the density of states): 19 s on 16 vCPUs (AMD EPYC)."]}}